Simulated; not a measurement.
{"formula": "SrBi2S4", "space_group": "Pnma", "property": "refractive index and optical absorption", "method": {"name": "r²SCAN+rVV10 by independent particles, moved to HSE06's gap, without excitons, local fields, phonons or spin–orbit coupling", "program": "dft", "known_error": "In our tests on 54 crystals with direct gaps over 1.2 eV, it missed the refractive index measured below the gap by 3% on average, while Abbe numbers were about a quarter too high, and absorption near the edge was often only half the measured."}, "notes": ["If p, d or f levels of Bi form a band edge, spin–orbit coupling mixes them, which can brighten a weak or forbidden transition, though not one that parity forbids, and can shrink the spread between polarisations.", "The onsets share the error of HSE06's gap. In our tests on 56 compounds of Tl, Pb or Bi, HSE06 without spin–orbit coupling missed the measured gap by 0.5 eV on average, and was usually too wide.", "The remaining notes are on the crystal's structure and ground state.", "Without spin–orbit coupling, the gap in r²SCAN+rVV10 of a compound of Pb, Bi or Po can be far wider than the real one, as it is in PbTe and Bi₂Te₃.", "With spin–orbit coupling a gap in r²SCAN+rVV10 is usually too narrow, so it needn't be nearer the real one than the gap without."], "caution": "Some of these results are doubtful; see the notes after them.", "values": {"refractive_index_at_long_wavelengths": 3.05, "electronic_permittivity": 9.29, "refractive_index_at_589_nm": 3.5, "refractive_index_at_589_nm_by_polarisation": {"along a": 3.4, "along b": 3.46, "along c": 3.64}, "birefringence_at_long_wavelengths": 0.143, "birefringence_at_589_nm": 0.235, "abbe_number": null, "onset_of_direct_absorption_at_1_per_μm_eV": 2.34, "onset_above_band_gap_eV": 0.16, "onset_of_direct_absorption_at_10_per_μm_eV": 2.66, "direct_absorption_at_589_nm_per_μm": 0, "efficiency_of_an_ideal_solar_cell_0.5_μm_thick_by_direct_absorption_percent": 14.5}, "structure": {"cell": {"a": 12.122, "b": 4.042, "c": 14.677}, "sites": [["Sr", "4c", 0.2433, 0.25, 0.1624], ["Bi", "4c", 0.0702, 0.25, 0.3882], ["Bi", "4c", 0.0784, 0.25, 0.8995], ["S", "4c", 0.0869, 0.25, 0.5828], ["S", "4c", 0.2892, 0.25, 0.816], ["S", "4c", 0.3646, 0.25, 0.5325], ["S", "4c", 0.4796, 0.25, 0.2838]], "relaxed_in": "r²SCAN+rVV10", "starting_structure": "a guess, made by putting other elements into another crystal's structure, and relaxing or resizing it with learned potentials"}, "ground_state": {"method": "r²SCAN+rVV10", "program": "dft", "energy_above_hull_meV_per_atom": 1, "magnetic_order": "none"}, "notes_on_the_results": {"notes": ["Every transition is moved up by 0.34 eV, which makes the least direct gap 2.18 eV, as in HSE06. That is also its band gap.", "The transition across r²SCAN+rVV10's least direct gap, at Γ, is weak: its Kane energy 2|p|²/m is 0.03 eV, as a mean over polarisations (0.00 along a, 0.00 along b and 0.10 along c). The first transition at that point whose mean Kane energy is 1 eV or more lies 0.33 eV higher.", "Some polarisation reaches 1 per μm at 2.29 eV, and at 2.57 eV all of them do, a spread of 0.28 eV. By axis, it is first reached at 2.29 eV along a, 2.57 eV along b and 2.32 eV along c.", "Up to 9 eV, the mean ε₂, smoothed, has a peak of 19 at 4.2 eV.", "The mean index rises by 0.6309 from 656 to 486 nm, for an Abbe number of 4.0, which doesn't count, since the crystal absorbs at or near those wavelengths.", "Sunlight (AM1.5G) offers 11.0 mA/cm² above the band gap of 2.18 eV, of which a film 500 nm thick on a mirror, with no reflection at its front, absorbs 8.4. With only the radiative loss of a perfect absorber with that gap, a film's efficiency would be 14.5%.", "Spin–orbit coupling, which is left out, narrows the least direct gap by 0.83 eV, and may move the onsets by as much. The absorption at 589 nm could then be much stronger. A solar cell's efficiency could be far from this one.", "The remaining notes are on the crystal's structure and ground state.", "An estimate puts this formula's other structure higher. It rests on a stored DFT result in the DFT code's r²SCAN+D3, shifted by a fit to the scale of the DFT code's r²SCAN+rVV10. Only the shift depends on a structure that a learned potential relaxed."]}, "run_times": {"this_property": ["HSE06 single point with band energies (28 atoms, 12 k-points, bands at 7 k-points): 47 s on 32 vCPUs (AMD EPYC).", "r²SCAN+rVV10 single point with independent-particle optics, 2 runs (28 atoms, 24 k-points): 29 s (1 k-point for the optics, 69 empty bands) and 8.1 min (150 empty bands) on 16 vCPUs (AMD EPYC).", "Together these used 2.7 vCPU-hours."]}}